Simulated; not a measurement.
{"material": "amorphous SiO₂/largely crystalline HfO₂ with an oxide layer of 75% In and 25% Ho", "family": "dipole layers between amorphous silica and largely crystalline hafnia", "design": {"dopant": "Ho", "codopant": "In", "share": 75}, "added_cations_1e14_per_cm2": {"Ho": 1.81, "In": 5.44}, "method": "Learned potentials made this structure. NEP89 quenched the two films, and PET-MAD relaxed them, and then, with every mass set to 25 u, melted the middle of the stack at 5000 K, held it at 3200 K for 4.5 ps, cooled it to 1400 K in 9 ps and then to 100 K, and relaxed it. r²SCAN in our DFT code at 500 eV (PAW, Γ point, dipole correction) then relaxed it for up to 12 steps, towards 0.12 eV/Å. Atoms tagged 0 stayed where the potentials put them, and those tagged 2 moved as one body. The undoped stacks' and crystalline oxides' values were calculated beforehand in our DFT code, with the same PAW files. A threshold shift is the vacuum step of a blank, which is the same stack with a layer of HfO₂, less this stack's. The learned potential is poor for open 4f shells, so it melted Y in place of Ho, and only the DFT relaxation tells the two apart. There Ho is trivalent, with its 4f electrons held in the core, so their levels are left out of the gap.", "check_against_measurements": "This method missed its check: for six elements, differences between mean shifts were 0.32 V off, where 0.25 was allowed and predicting no change gives 0.44. That supports a large change's direction, and not its size. The other quantities are unchecked. No measured shift was compared for Ho. No measured shift was compared for In.", "limits": "There is no silicon channel, gate metal or fixed charge, and the layer was put at the interface by hand. The potentials have no explicit long-range electrostatics. PET-MAD's energies favour large dipoles more than r²SCAN's do, so it probably exaggerates differences between layers. The slab's free faces can set its gap. The melt's height is fixed by an assumed volume for each oxide, which the added thickness mostly repeats.", "note": "This is one small glass. Its step scatters from glass to glass by 0.6 to 1.2 V, depending on the layer, so only the mean of many is a prediction. A state's shares are as our DFT code divides it among the atoms, and another division would give other shares.", "caution": "Some of these results are doubtful; see the notes after them.", "zero_of_the_shifts": "The blank only adds HfO₂ to HfO₂, which should shift nothing, yet its vacuum step lies 0.26 ± 0.05 V from that of the stack with no layer, for an unknown cause. So the zero of these shifts is unsure by about that much, and those from the blank were mostly more negative than the measured ones. This layer's mean shift is negative from the blank and positive from the stack with no layer, so the calculation doesn't show which way it moves a threshold.", "threshold_shift_of_all_cells_V": {"mean": -0.193, "standard_error": 0.067, "cells": 126, "mean_from_the_stack_with_no_layer": 0.059}, "r2SCAN": {"vacuum_step_hafnia_less_silica_eV": -1.616, "slab_gap_eV": 3.148, "highest_filled_state_shares": {"Si": 0.02, "O": 0.94, "Hf": 0.01, "In": 0.02, "Ho": 0.0}, "lowest_empty_state_shares": {"Si": 0.03, "O": 0.49, "Hf": 0.03, "In": 0.43, "Ho": 0.02}, "threshold_shift_V": 0.369, "largest_force_left_eV_per_angstrom": 0.091, "dopants": {"Ho": {"effective_coordination_number": 5.91, "oxygen_bond_angstrom": 2.285, "share_of_its_oxygens_on_Si": 0.45, "share_of_its_oxygens_on_Hf": 0.45}, "In": {"effective_coordination_number": 4.79, "oxygen_bond_angstrom": 2.118, "share_of_its_oxygens_on_Si": 0.44, "share_of_its_oxygens_on_Hf": 0.64}}, "Si_O_Si_bridges": 40, "oxygens_on_one_Si": 16, "O_O_bonds": 0}, "structure_from_the_learned_potentials": {"cell_angstrom": [10.5, 10.5, 29.0], "elements": "Si O O O O O O Si O Si O O Si O Si Si O O O O O O O Si O Si Si Si O Si O O Si O Si O O O Si Si O O O O O O Si Si O O O O O O Si Si O O O O O Si Si O O O O Si O Si O Si Hf O O Hf O O Hf Hf Hf O O Hf O O Hf O O O O O O Hf Hf O O Hf O O O O O O O O Hf O O Hf O O Hf Hf O O Hf O O O O O O Hf O Hf O O O Hf O O O Hf Hf Hf Hf O O O O O Hf Hf O O O In O O O Ho In O O In O O O Ho In In In O", "tags": "11101010101011101001100101010110001111101001011000011100110100110100000121111222111222112121221211121112111222122122121122212111121221212121222211111111111111111111", "positions_angstrom": [[5.82, 4.817, 9.935], [0.797, 10.443, 11.73], [9.421, 9.356, 13.748], [4.388, 4.452, 6.11], [4.789, 5.873, 17.816], [7.135, 4.186, 6.043], [6.422, 2.674, 14.76], [8.097, 5.47, 6.419], [5.99, 7.887, 13.028], [2.338, 1.19, 5.855], [6.112, 1.418, 9.851], [5.652, 2.505, 7.488], [5.777, 7.554, 9.646], [7.348, 7.239, 9.477], [0.297, 8.527, 13.628], [0.326, 8.301, 8.48], [8.159, 8.483, 11.59], [5.387, 7.601, 8.088], [7.51, 8.94, 7.021], [4.937, 3.662, 10.609], [4.6, 6.271, 14.807], [2.685, 3.723, 7.823], [7.8, 0.941, 7.612], [10.383, 2.745, 10.632], [9.202, 10.196, 5.466], [4.71, 2.054, 10.484], [0.176, 9.542, 5.797], [7.437, 9.056, 16.303], [9.549, 5.746, 5.718], [0.576, 3.004, 13.621], [9.416, 6.234, 10.442], [5.148, 8.707, 5.826], [6.307, 1.23, 8.259], [0.181, 9.492, 7.411], [1.524, 9.056, 11.194], [5.138, 6.242, 10.358], [9.513, 8.596, 9.367], [5.719, 8.852, 10.638], [8.711, 5.018, 9.581], [5.132, 10.328, 6.082], [8.617, 7.943, 16.178], [1.743, 5.409, 5.882], [5.978, 4.854, 8.324], [0.226, 7.236, 14.649], [0.517, 6.892, 7.689], [2.979, 9.303, 11.829], [5.898, 7.222, 14.491], [0.481, 6.482, 6.115], [0.49, 7.967, 5.33], [2.345, 2.781, 5.397], [3.814, 0.568, 5.537], [4.326, 1.473, 11.942], [1.493, 8.569, 9.624], [9.768, 3.848, 9.648], [2.765, 4.144, 6.252], [6.256, 7.944, 6.757], [7.359, 4.633, 10.409], [1.832, 9.171, 17.976], [8.501, 5.274, 7.994], [0.735, 4.39, 14.571], [6.557, 0.323, 5.42], [7.849, 10.387, 6.35], [6.629, 8.961, 12.001], [0.716, 7.953, 12.158], [1.267, 0.123, 5.225], [1.14, 2.296, 9.704], [5.297, 0.058, 7.708], [2.272, 2.344, 8.568], [1.971, 1.234, 7.438], [5.749, 4.013, 6.934], [7.004, 6.656, 6.139], [8.654, 7.643, 10.299], [10.077, 2.114, 23.34], [4.382, 9.126, 18.109], [7.139, 1.995, 18.089], [0.776, 5.664, 19.646], [1.96, 2.035, 18.138], [3.679, 3.863, 23.766], [2.237, 7.361, 22.245], [4.828, 5.611, 23.333], [3.228, 3.68, 18.27], [7.131, 9.1, 17.962], [10.348, 6.486, 17.316], [10.075, 5.613, 23.348], [6.077, 5.612, 21.748], [6.119, 0.361, 23.714], [0.567, 2.162, 19.581], [2.363, 7.26, 16.378], [8.928, 7.364, 23.775], [4.72, 7.324, 19.897], [8.931, 0.37, 23.774], [4.451, 1.941, 18.063], [8.928, 3.862, 23.77], [4.826, 9.108, 23.338], [0.6, 9.143, 19.686], [0.827, 9.106, 21.763], [9.961, 0.387, 19.933], [8.526, 0.388, 18.452], [10.064, 7.319, 19.883], [0.87, 3.865, 23.713], [7.214, 7.416, 20.073], [2.07, 7.445, 20.007], [10.076, 4.054, 19.481], [3.355, 9.11, 21.951], [1.982, 3.777, 20.112], [4.123, 0.149, 14.437], [3.354, 7.312, 18.307], [8.606, 2.114, 21.951], [0.871, 0.363, 23.713], [7.492, 7.363, 22.241], [9.69, 2.118, 13.996], [3.679, 7.361, 23.765], [10.078, 9.112, 23.35], [5.929, 5.649, 19.579], [8.606, 9.115, 21.964], [3.351, 5.612, 21.949], [0.59, 8.234, 16.506], [0.834, 2.112, 21.757], [4.731, 3.91, 19.623], [7.238, 0.29, 20.06], [0.825, 5.616, 21.761], [3.358, 2.11, 21.956], [6.12, 3.868, 23.713], [5.832, 2.102, 19.628], [3.68, 0.359, 23.769], [3.29, 0.334, 18.51], [3.617, 4.012, 16.255], [4.7, 0.329, 19.973], [1.82, 2.002, 13.752], [7.493, 0.364, 22.246], [1.997, 0.306, 20.086], [8.604, 5.614, 21.96], [6.119, 7.358, 23.709], [5.803, 9.063, 19.657], [7.49, 3.864, 22.241], [2.598, 0.205, 13.275], [4.826, 2.111, 23.345], [9.83, 9.225, 18.008], [6.08, 2.118, 21.763], [7.184, 3.836, 20.112], [0.869, 7.364, 23.723], [6.08, 9.107, 21.756], [2.241, 3.861, 22.24], [2.242, 0.36, 22.242], [2.208, 5.484, 18.253], [8.344, 3.979, 16.233], [6.94, 10.443, 12.618], [8.408, 3.729, 18.337], [9.217, 1.682, 10.925], [0.395, 3.418, 12.048], [8.007, 0.088, 16.184], [9.199, 5.821, 15.399], [2.496, 5.477, 15.354], [7.073, 6.1, 14.777], [7.371, 5.609, 18.045], [8.275, 2.055, 15.517], [1.413, 9.426, 14.47], [3.57, 1.809, 9.388], [9.697, 1.95, 17.941], [5.81, 4.66, 16.007], [8.579, 7.334, 18.418], [5.575, 1.246, 13.597], [9.267, 0.358, 12.393], [6.147, 8.513, 15.505]]}, "structure_after_r2SCAN": {"cell_angstrom": [10.5, 10.5, 29.0], "elements": "Si O O O O O O Si O Si O O Si O Si Si O O O O O O O Si O Si Si Si O Si O O Si O Si O O O Si Si O O O O O O Si Si O O O O O O Si Si O O O O O Si Si O O O O Si O Si O Si Hf O O Hf O O Hf Hf Hf O O Hf O O Hf O O O O O O Hf Hf O O Hf O O O O O O O O Hf O O Hf O O Hf Hf O O Hf O O O O O O Hf O Hf O O O Hf O O O Hf Hf Hf Hf O O O O O Hf Hf O O O In O O O Ho In O O In O O O Ho In In In O", "tags": "11101010101011101001100101010110001111101001011000011100110100110100000121111222111222112121221211121112111222122122121122212111121221212121222211111111111111111111", "positions_angstrom": [[5.784, 4.794, 9.934], [1.013, 10.269, 11.665], [9.686, 8.959, 13.572], [4.388, 4.452, 6.11], [5.294, 5.28, 17.498], [7.135, 4.186, 6.043], [6.737, 2.35, 14.618], [8.097, 5.47, 6.419], [6.126, 7.58, 12.838], [2.338, 1.19, 5.855], [6.124, 1.425, 9.848], [5.652, 2.505, 7.488], [5.809, 7.526, 9.627], [7.376, 7.179, 9.442], [0.57, 8.174, 13.397], [0.326, 8.301, 8.48], [8.253, 8.363, 11.554], [5.387, 7.601, 8.088], [7.51, 8.94, 7.021], [4.909, 3.638, 10.63], [5.04, 5.809, 14.595], [2.685, 3.723, 7.823], [7.8, 0.941, 7.612], [10.323, 2.559, 10.574], [9.202, 10.196, 5.466], [4.719, 2.022, 10.488], [0.176, 9.542, 5.797], [7.931, 8.577, 16.0], [9.549, 5.746, 5.718], [0.749, 2.674, 13.479], [9.435, 6.103, 10.405], [5.148, 8.707, 5.826], [6.307, 1.23, 8.259], [0.181, 9.492, 7.411], [1.742, 8.931, 11.028], [5.131, 6.233, 10.337], [9.569, 8.543, 9.424], [5.819, 8.832, 10.603], [8.668, 4.913, 9.562], [5.132, 10.328, 6.082], [9.076, 7.446, 15.88], [1.743, 5.409, 5.882], [5.978, 4.854, 8.324], [0.635, 6.823, 14.311], [0.517, 6.892, 7.689], [3.213, 9.155, 11.632], [6.278, 6.804, 14.237], [0.481, 6.482, 6.115], [0.49, 7.967, 5.33], [2.345, 2.781, 5.397], [3.814, 0.568, 5.537], [4.41, 1.346, 11.929], [1.614, 8.568, 9.456], [9.583, 3.636, 9.646], [2.765, 4.144, 6.252], [6.256, 7.944, 6.757], [7.315, 4.608, 10.423], [2.409, 8.709, 17.597], [8.501, 5.274, 7.994], [0.99, 4.017, 14.448], [6.557, 0.323, 5.42], [7.849, 10.387, 6.35], [6.723, 8.802, 11.965], [0.984, 7.74, 11.893], [1.267, 0.123, 5.225], [1.105, 2.277, 9.637], [5.297, 0.058, 7.708], [2.272, 2.344, 8.568], [1.971, 1.234, 7.438], [5.749, 4.013, 6.934], [7.004, 6.656, 6.139], [8.698, 7.521, 10.262], [10.725, 1.603, 22.949], [4.96, 8.592, 17.74], [7.752, 1.509, 17.66], [1.366, 5.176, 19.246], [2.564, 1.534, 17.753], [4.327, 3.352, 23.376], [2.885, 6.851, 21.854], [5.476, 5.1, 22.942], [3.847, 3.173, 17.9], [7.695, 8.624, 17.665], [10.869, 5.998, 16.945], [10.723, 5.102, 22.957], [6.725, 5.101, 21.357], [6.767, -0.15, 23.323], [1.192, 1.67, 19.2], [2.886, 6.805, 16.011], [9.575, 6.854, 23.384], [5.328, 6.807, 19.507], [9.579, -0.141, 23.384], [5.068, 1.45, 17.671], [9.576, 3.351, 23.379], [5.474, 8.598, 22.947], [1.217, 8.658, 19.309], [1.475, 8.596, 21.372], [10.597, -0.112, 19.57], [9.149, -0.106, 18.103], [10.683, 6.835, 19.512], [1.518, 3.354, 23.322], [7.83, 6.908, 19.719], [2.698, 6.922, 19.602], [10.686, 3.566, 19.128], [4.003, 8.599, 21.56], [2.614, 3.286, 19.712], [4.263, -0.124, 14.407], [3.94, 6.8, 17.919], [9.254, 1.604, 21.56], [1.519, -0.147, 23.322], [8.14, 6.853, 21.85], [9.962, 1.674, 13.863], [4.327, 6.851, 23.374], [10.726, 8.602, 22.959], [6.515, 5.131, 19.225], [9.253, 8.605, 21.573], [3.999, 5.101, 21.558], [1.152, 7.795, 16.135], [1.482, 1.602, 21.366], [5.352, 3.378, 19.274], [7.864, -0.173, 19.688], [1.473, 5.106, 21.37], [4.006, 1.6, 21.565], [6.768, 3.358, 23.322], [6.453, 1.589, 19.229], [4.328, -0.151, 23.378], [3.9, -0.167, 18.089], [4.136, 3.478, 15.872], [5.32, -0.171, 19.558], [2.062, 1.769, 13.544], [8.141, -0.146, 21.856], [2.643, -0.204, 19.698], [9.252, 5.104, 21.569], [6.767, 6.847, 23.318], [6.383, 8.552, 19.295], [8.138, 3.354, 21.85], [2.815, -0.024, 13.131], [5.474, 1.601, 22.954], [10.406, 8.739, 17.651], [6.728, 1.607, 21.372], [7.82, 3.317, 19.723], [1.517, 6.853, 23.332], [6.728, 8.597, 21.365], [2.889, 3.35, 21.849], [2.89, -0.15, 21.851], [2.733, 4.957, 17.791], [8.779, 3.572, 15.896], [7.052, 10.22, 12.682], [9.021, 3.294, 17.96], [9.28, 1.374, 10.852], [0.378, 3.209, 11.981], [8.51, -0.404, 15.886], [9.633, 5.401, 15.069], [2.892, 4.927, 15.156], [7.509, 5.723, 14.406], [7.898, 5.152, 17.697], [8.528, 1.605, 15.362], [1.668, 9.07, 14.301], [3.548, 1.801, 9.424], [10.29, 1.488, 17.625], [6.309, 4.272, 15.676], [9.163, 6.845, 18.063], [5.675, 1.032, 13.568], [9.457, 0.037, 12.308], [6.592, 8.065, 15.275]]}, "notes_on_the_results": {"known_limit": "Where our DFT code holds a lanthanide's 4f shell in the core, it uses pslibrary's PAW files with an added f projector. That projector was set by agreement with VASP, so a repeat in VASP isn't wholly independent. "}, "run_times": ["melt and quench of 2 cells with the learned potential PET-MAD, 64 runs (164 atoms): 1,989 to 6,169 s each on 4 vCPUs (AMD EPYC, Intel Xeon).", "r²SCAN relaxation in our DFT code, 128 runs (164 atoms): 141 to 1,187 s each on 16 vCPUs (AMD EPYC, Intel Xeon).", "HSE06 single point in our DFT code, 4 runs (164 atoms): 423 to 1,317 s each on 16 vCPUs (AMD EPYC, Intel Xeon)."]}